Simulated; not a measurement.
{"formula": "HgGa2S4", "space_group": "I-4", "property": "an insulator's quasiparticle gap, as photoemission measures it", "method": {"name": "G₀W₀, starting from the crystal as relaxed in r²SCAN", "program": "dft", "settings": {"start": "r²SCAN"}, "as_run": ["G₀W₀ from r²SCAN, by the DFT code, on the structure that r²SCAN relaxed in the DFT code, with the screening's full dependence on frequency and without spin–orbit coupling or phonons."], "by_quantity": ["band gap, least direct gap: G₀W₀ from r²SCAN"], "in_general": "One step of many-body perturbation theory corrects a starting functional's band edges for screened exchange and correlation. Excitons, phonons and spin–orbit coupling, which usually lower absorption edges, are left out. Started from r²SCAN it averaged 0.1 eV above 24 simple solids' measured gaps, and started from HSE06 0.3, scattering by 0.2. From r²SCAN, shallow filled d levels left gaps too narrow, by 1.4 eV in CuCl and 0.5 in ZnO, probably partly because our basis is incomplete. The DFT code calculates the quasiparticle levels. Our own scripts extrapolate them in plane waves and k-points, interpolate the corrections onto the crystal's denser bands, and for heavy atoms may estimate spin–orbit coupling from its effect in r²SCAN."}, "notes": ["G₀W₀ from r²SCAN, by the DFT code, on the structure that r²SCAN relaxed in the DFT code, with the screening's full dependence on frequency and without spin–orbit coupling or phonons."], "structure": {"cell": {"a": 5.588, "c": 10.26}, "sites": [["Hg", "2a", 0, 0, 0], ["Ga", "2b", 0, 0, 0.5], ["Ga", "2c", 0, 0.5, 0.25], ["S", "8g", 0.2306, 0.2269, 0.6365]], "relaxed_in": "r²SCAN", "starting_structure": "a measured one from the Crystallography Open Database"}, "values": {"band_gap_by_G₀W₀_from_r²SCAN_in_eV": 2.99, "least_direct_gap_by_G₀W₀_from_r²SCAN_in_eV": 2.99, "excess_of_the_least_direct_gap_over_the_band_gap_by_G₀W₀_from_r²SCAN_in_eV": 0}, "notes_on_the_results": {"notes": ["Band gap by G₀W₀: 2.99 eV, direct, at Γ. Other k-points, in another valley or along a flat band, lie so near an edge in energy that whether the gap is direct is too close to tell. Taken at face value, the valence band is 0.04 eV lower at a point near k = (0.17, 0, 0.33) than at Γ. Here k is in the reciprocal axes of the conventional cell.", "In r²SCAN, G₀W₀'s two edge states lie 2.05 eV apart. With bare exact exchange in place of r²SCAN's exchange and correlation they would lie 8.5 eV apart, so screening takes back 5.5 eV. The quasiparticles' weights Z are 0.76 at the top and 0.80 at the bottom.", "Convergence: 32 k-points, with the screening and the empty bands cut off at 100 eV, give an unconverged 2.87 eV. Extrapolating the mesh, from 16 and 32 points, changes that by +0.07 eV. Extrapolating the basis, by runs with harder PAW files and cutoffs of up to 260 eV on a coarser mesh, and by a remainder that is fitted to higher cutoffs in small cells, changes it by +0.05 eV. The numerical error is about ±0.08 eV, mostly from the k-mesh.", "Spin–orbit coupling changes r²SCAN's gap by under 0.02 eV."], "on_the_method": {"caveats": ["The numerical error is about ±0.08 eV, mostly from the k-mesh."], "uncertainty_of_the_calculation": {"band gap": "0.08 eV"}}}, "run_times": {"this_calculation": ["G₀W₀@r²SCAN quasiparticle energies with their ground state, 6 runs (7 atoms): from 8 s (4 k-points, 399 bands, 100 eV screening cutoff) to 39 s (4 k-points, 1,568 bands, 260 eV screening cutoff) on 4 vCPUs (AMD EPYC), summing to 1.9 min.", "r²SCAN single point with band energies (7 atoms, 4×4×4 k-mesh, bands at 4 k-points): 4 s on 4 vCPUs (AMD EPYC).", "r²SCAN+SOC single point with band energies (7 atoms, 4×4×4 k-mesh, with a search for the band edges over many further k-points): 8 s on 16 vCPUs (AMD EPYC).", "Together these used 10 vCPU-minutes."]}}